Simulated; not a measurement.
{"material": "amorphous Al₇₁B₂₉ oxide", "nominal_atomic_percent": {"Al": 28.4, "B": 11.6, "O": 60.0}, "how_its_cells_were_made": "The learned potential PET-MAD-S 1.6 cooled 6 melts of about 100 atoms (starting temperature 3400 to 3700 K) at 93 to 100 K/ps, with its pressure corrected to DFT's, to 45% of their starting temperature, and then to 300 K in a few ps. VASP, in r²SCAN+rVV10 without spin, then relaxed each glass's atoms and volume at 0 K. Springs kept the hot anions from pairing. So fast a quench leaves more disorder than a real glass has, and the composition may really crystallise or unmix.", "cells": 6, "density": {"method": "The volume that VASP's r²SCAN+rVV10 gave after the learned potential's quench.", "known_error": "It was 4% from the measured density (root mean square) in 45 oxide glasses and dense films.", "g_per_cm3": 2.92}, "thermal_conductivity": {"method": "Calculated by the harmonic theory of Allen and Feldman, in r²SCAN+rVV10 without spin, by our plane-wave PAW DFT code. That relaxed each cell's atoms again at its volume, to 0.003 eV/Å, and found its force constants by perturbation theory, at 500 eV and Γ. They were interpolated to 4×4×4 wavevectors, with the long-ranged forces of the Born charges. A mode's diffusivity sums its couplings to the others by the heat flux, and we gave that sum's delta function a Gaussian's standard deviation of 1.6 to 1.7 meV, which is four spacings of the lower half of the modes. The modes have Bose–Einstein statistics, and the structure is frozen at every temperature. Anharmonicity, the long free paths of sound waves, any electrons' heat and a film's interfaces are left out.", "known_error": "It usually reads low, and it failed its check on films. For about 55 bulk oxide glasses at room temperature, it gave a median 0.8 of the measured value, and 0.65 to 1.1 for eight in ten. About a quarter of those were measured as diffusivities, which we multiplied by our own heat capacities. For 19 oxide and nitride films the median was 0.8 too, but that range was 0.5 to 1.6, and it predicted the changes between one laboratory's films no better than assuming none. In–Zn and In–Ga–Zn oxides read 0.45 to 0.75, and no oxide of Hf or Zr could be checked. Other temperatures are nearly unchecked, and the cold values can be much lower still, as Si₃N₄'s was at 100 K.", "numerical_tests": "In tests on three to fourteen oxide cells each, other k-points, a higher cutoff or HSE06 moved the value at 300 K by under 2%. Twice the atoms moved Al₂O₃'s by 2%, and SiO₂'s by −1 ± 8%. VASP's force constants, with our own sum, agreed within 3% in two cells.", "cautions": ["Some of these results are doubtful; see the notes after them."], "at_300_k_w_per_m_k": 1.23, "its_standard_error_over_the_cells": 0.03, "by_cell_at_300_k_w_per_m_k": {"1": 1.2, "2": 1.29, "3": 1.09, "4": 1.32, "5": 1.22, "6": 1.28}, "thermal_diffusivity_at_300_k_mm2_per_s": 0.523, "by_temperature_w_per_m_k": {"100 K": 0.485, "150 K": 0.755, "200 K": 0.963, "250 K": 1.12, "300 K": 1.23, "400 K": 1.38, "500 K": 1.47, "600 K": 1.53}, "notes_on_the_results": {"cautions": ["In cells 4 and 6, halving or doubling the Gaussian changes the value at 100 K by 10 to 11%."]}}, "minimum_thermal_conductivity": {"method": "Cahill and Pohl's formula, for comparison, with the speeds of sound from Voigt's averages of VASP's r²SCAN+rVV10 elastic constants. For those a learned potential proposed how the ions follow a strain.", "known_error": "For about 75 oxides and nitrides, the value at 300 K was a median 1.0 times the measured one, and 0.7 to 1.6 for eight in ten. Such cells' Young's moduli average about a fifth under the measured ones, so the speeds are probably a tenth low.", "longitudinal_and_transverse_speeds_km_per_s": [7.89, 4.35], "at_300_k_w_per_m_k": 1.4, "at_high_temperature_w_per_m_k": 1.9}, "thermodynamics": {"method": "Our harmonic sums over the same r²SCAN+rVV10 modes of our DFT code, at constant volume.", "known_error": "They weren't checked against measurements. They leave out anharmonicity, expansion, the glass transition and the configurational entropy.", "heat_capacity_j_per_g_k": {"100 K": 0.232, "150 K": 0.407, "200 K": 0.565, "250 K": 0.698, "300 K": 0.807, "400 K": 0.965, "500 K": 1.07, "600 K": 1.14}, "vibrational_entropy_at_300_k_j_per_k_and_mole_of_atoms": 12.3, "zero_point_energy_mev_per_atom": 103.0}, "vibrations": {"method": "Our sums over the same harmonic r²SCAN+rVV10 modes and Allen–Feldman diffusivities of our DFT code, with the cells pooled. A participation ratio is 1 where all atoms share a mode's energy equally.", "known_error": "They weren't checked against measurements. In four cells of various glasses, VASP's wavenumbers agreed within about 5 cm⁻¹ (root mean square). So small a cell describes the lowest band poorly, and overstates a localised mode's participation ratio.", "columns": ["per cent of the modes", "their mean diffusivity in mm²/s", "per cent of the conductivity at 300 K", "their mean participation ratio at Γ", "per cent of the infrared intensity at Γ, by the Born charges of every cell"], "by_wavenumber_per_cm": {"0 to 100": [2.4, 1.246, 9.5, 0.31, 0.2], "100 to 200": [10.0, 0.719, 21.9, 0.45, 1.3], "200 to 300": [13.1, 0.602, 22.4, 0.46, 3.0], "300 to 400": [12.8, 0.533, 17.4, 0.46, 6.4], "400 to 500": [11.2, 0.482, 11.9, 0.44, 8.8], "500 to 600": [10.3, 0.381, 7.3, 0.42, 10.6], "600 to 700": [11.4, 0.279, 4.8, 0.36, 15.5], "700 to 800": [9.1, 0.254, 2.8, 0.31, 13.3], "800 to 900": [6.1, 0.223, 1.3, 0.2, 7.7], "900 to 1000": [4.0, 0.146, 0.4, 0.11, 4.8], "1000 to 1100": [2.7, 0.075, 0.1, 0.08, 2.8], "1100 to 1200": [1.2, 0.095, 0.0, 0.04, 4.7], "1200 to 1300": [1.9, 0.095, 0.1, 0.05, 5.2], "1300 to 1400": [1.0, 0.085, 0.0, 0.04, 4.8], "1400 to 1500": [2.0, 0.156, 0.0, 0.05, 7.8], "1500 to 1600": [0.8, 0.119, 0.0, 0.04, 3.0]}}, "dielectric_response": {"method": "Perturbation theory in r²SCAN+rVV10 by our DFT code, on a shifted 2×2×2 mesh, with the ions' part from the harmonic modes at Γ. One soft mode can dominate that part in a cell, so these are medians over every cell.", "known_error": "These weren't themselves checked against measurements. In 356 oxide cells both constants were a median 2% above those of a method in VASP, whose static constant erred by about 25% against measured oxides. That one was 1.6 to 1.8 times too high for five of nine films with much La or Zr, and only 0.4 to 0.6 of the four highest measured constants, those of Nb₂O₅, SrTa₂O₆, LaLuO₃ and a bismuth borate.", "electronic_dielectric_constant": 2.7, "static_dielectric_constant": 7.34, "mean_born_charges_e": {"Al": 2.8, "B": 2.24, "O": -1.76}}, "run_times": ["r²SCAN+rVV10 relaxation, perturbation theory with a field and Allen–Feldman sums in our DFT code, 6 runs (100 atoms): 271 to 391 s each on 16 vCPUs (AMD EPYC)."]}